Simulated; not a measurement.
{"formula": "RaGa2As2O7", "space_group": "R32", "property": "spin–orbit splittings at the band edges", "method": {"name": "r²SCAN with spin–orbit coupling", "program": "dft", "known_error": "In our tests on 11 semiconductors with no atom heavier than tellurium, r²SCAN's split-off energies were typically 5% under the measured ones (in Carrier and Wei, arXiv:cond-mat/0403409), while its gaps are usually too narrow, and its spin splittings have had only one test against measurement (Sakano et al., arXiv:1205.3005)."}, "notes": ["The bands, and so the gap, were made self-consistent with spin–orbit coupling, with no atom moved.", "Coordinates of k are in the reciprocal axes of the conventional cell.", "The remaining notes are on the crystal's structure and ground state.", "Nearly all the compounds of Ra from which the hull is built are copies of like elements' compounds, so a missing competing phase is likelier than usual.", "The gap in r²SCAN is typically 20 to 30% too narrow, by our tests."], "structure": {"cell": {"a": 5.404, "c": 25.372}, "sites": [["Ra", "3a", 0, 0, 0], ["Ga", "6c", 0, 0, 0.4306], ["As", "6c", 0, 0, 0.2299], ["O", "3b", 0, 0, 0.5], ["O", "18f", 0.0181, 0.4375, 0.9329]], "relaxed_in": "r²SCAN", "starting_structure": "a guess, made by putting other elements into another crystal's structure, with its cell estimated from like compounds, by learned potentials and a fit to DFT's volumes"}, "values": {"r²SCAN_gap_without_the_coupling_eV": 4.61, "r²SCAN_gap_with_the_coupling_eV": 4.6, "valence_top_at": "near k = (0.01, 0.01, 0)", "conduction_bottom_at": "near k = (0.27, 0.36, 1)", "valence_spin_splitting_meV": 2, "valence_spin_splitting_coefficient_α_eV_Å": "under 0.05", "conduction_spin_splitting_meV": 10}, "ground_state": {"method": "r²SCAN", "program": "dft", "energy_above_hull_meV_per_atom": 0, "magnetic_order": "none"}, "notes_on_the_results": {"notes": ["Without the coupling, neither edge is a threefold level that lies clear of the other bands, so no split-off energy is given.", "Spins at the valence edge: the band's two branches lie 2.1 meV apart. The edge lies 0.024 Å⁻¹ from Γ, where time reversal makes them meet, and under 1 meV higher than the band there. Near Γ they have no splitting that is linear in k, or one with a coefficient under 0.05 eV Å. The fit gives about 0.042, which is too small to be resolved here.", "Spins at the conduction edge: the band's two branches lie 9.6 meV apart. The edge is a valley away from the k-points at which time reversal makes them meet, so it has no linear coefficient."]}, "run_times": {"this_property": ["r²SCAN+SOC single point with band energies (12 atoms, 49 k-points, with a search for the band edges over many further k-points): 2.9 min on 16 vCPUs (Intel Xeon)."]}}